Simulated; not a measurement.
{"formula": "LiNO3·3H2O", "space_group": "Cmcm", "property": "Seebeck coefficient against doping and temperature", "of": {"carriers": "electrons"}, "method": {"name": "Boltzmann equation at a constant relaxation time, on r²SCAN's bands with spin–orbit coupling and without rVV10", "program": "The DFT code and BoltzTraP2 26.3.1", "known_error": "In our only tests with gaps over 1 eV in r²SCAN, on three oxides and TiCoSb, whose gaps reach 2.2 eV, it fell short of all 14 measured coefficients, typically by a third."}, "notes": ["BoltzTraP2 interpolated the bands from 45 k-points that symmetry leaves distinct, and misses further points near the edges by about 1 meV.", "Each mass is that of one parabolic band with as many electrons and the same conductivity or Seebeck coefficient.", "The values without an axis are for grains of all orientations side by side.", "While one sign of carrier conducts, the coefficient depends on how the relaxation time changes with energy, and not on its length. The second set of values has scattering in proportion to the density of states, which in doped crystals missed measurements by more, nearly always falling short, and sometimes had the wrong sign.", "The highest power factor is sought among the dopings of 10¹⁷ to 10²¹ per cm³ that give the coefficient the carriers' own sign, and leave the Fermi level within 0.5 eV of the gap.", "Doping only moves the Fermi level in the static crystal's bands, which is crude at 10²¹ per cm³. Phonon drag and polarons are left out, and whether the crystal can be so doped or so heated isn't calculated.", "The remaining notes are on the crystal's structure and ground state.", "The gap in r²SCAN+rVV10 is typically 20 to 30% too narrow, by our tests."], "values": {"net_doping_per_cm3": [1e+18, 1e+19, 1e+20, 1e+21], "seebeck_coefficient_microvolt_per_K": {"300 K": [-645, -447, -254, -89], "600 K": [-726, -528, -330, -141], "900 K": [-765, -567, -368, -173]}, "seebeck_coefficient_with_scattering_by_density_of_states_microvolt_per_K": {"300 K": [-586, -388, -197, -42], "600 K": [-671, -473, -276, -90], "900 K": [-718, -520, -322, -128]}, "seebeck_coefficient_by_axis_microvolt_per_K": {"a": {"300 K": [-656, -458, -264, -94], "600 K": [-736, -538, -341, -151], "900 K": [-782, -584, -386, -193]}, "b": {"300 K": [-636, -438, -244, -71], "600 K": [-704, -505, -307, -112], "900 K": [-738, -539, -341, -141]}, "c": {"300 K": [-648, -451, -258, -101], "600 K": [-738, -540, -343, -155], "900 K": [-774, -575, -377, -180]}}, "conductivity_over_relaxation_time_1e18_per_ohm_m_s": {"300 K": [0.0079, 0.079, 0.77, 6.4], "600 K": [0.0058, 0.058, 0.57, 4.8], "900 K": [0.0042, 0.042, 0.41, 3.6]}, "conductivity_over_relaxation_time_by_axis_1e18_per_ohm_m_s": {"a": {"300 K": [0.0048, 0.048, 0.48, 4.4], "600 K": [0.0038, 0.038, 0.38, 3.3], "900 K": [0.0029, 0.029, 0.29, 2.6]}, "b": {"300 K": [0.0091, 0.091, 0.88, 6.6], "600 K": [0.0059, 0.059, 0.57, 4.4], "900 K": [0.0038, 0.038, 0.37, 3.0]}, "c": {"300 K": [0.0098, 0.098, 0.96, 8.3], "600 K": [0.0077, 0.077, 0.76, 6.7], "900 K": [0.0059, 0.058, 0.58, 5.2]}}, "fermi_level_above_the_conduction_band_bottom_eV": {"300 K": [-0.13, -0.07, -0.01, 0.09], "600 K": [-0.33, -0.21, -0.08, 0.06], "900 K": [-0.54, -0.37, -0.19, 0.01]}, "conductivity_mass_in_electron_masses": {"300 K": [3.6, 3.6, 3.7, 4.4], "600 K": [4.8, 4.8, 4.9, 5.9], "900 K": [6.7, 6.7, 6.8, 7.9]}, "seebeck_mass_in_electron_masses": {"300 K": [3.2, 3.2, 3.2, 3.1], "600 K": [3.0, 3.0, 3.0, 2.8], "900 K": [2.7, 2.7, 2.7, 2.5]}, "highest_power_factor_over_relaxation_time_1e10_W_per_m_K2_s": {"300 K": 6.4, "600 K": 10, "900 K": 11}, "doping_at_that_power_factor_per_cm3": {"300 K": 4e+20, "600 K": 6e+20, "900 K": 8e+20}, "seebeck_coefficient_at_that_power_factor_microvolt_per_K": {"300 K": -151, "600 K": -184, "900 K": -192}, "gap_of_these_bands_eV": 3.95}, "structure": {"cell": {"a": 6.492, "b": 12.566, "c": 5.933}, "sites": [["Li", "4a", 0, 0, 0], ["N", "4c", 0, 0.2161, 0.25], ["H", "8f", 0, 0.3056, 0.6195], ["H", "8g", 0.186, 0.5408, 0.25], ["H", "8g", 0.2041, 0.4171, 0.25], ["O", "4c", 0, 0.3168, 0.25], ["O", "4c", 0, 0.6476, 0.25], ["O", "8f", 0, 0.1684, 0.066], ["O", "8g", 0.2152, 0.982, 0.25]], "relaxed_in": "r²SCAN+rVV10", "starting_structure": "a measured one from the Crystallography Open Database"}, "ground_state": {"method": "r²SCAN+rVV10", "program": "dft", "energy_above_hull_meV_per_atom": 1, "magnetic_order": "none"}, "notes_on_the_results": {"notes": ["The bands have a gap of 3.95 eV, against a gap of 3.95 eV without spin–orbit coupling.", "Within 0.3 eV of their bottom, the conduction bands have minima at the zone-boundary point k = (0, 1, 0) (one valley) and at the zone-boundary point k = (0.5, 0.5, 0) (one valley, 0.26 eV higher). Here k is in the reciprocal axes of the conventional cell. Valleys with a barrier of under 15 meV between them count as one.", "The remaining notes are on the crystal's structure and ground state.", "Its volume ends 7% smaller than in the measured structure from which it began. The calculation leaves out thermal and zero-point expansion."]}, "run_times": {"this_property": ["r²SCAN single point (28 atoms, 48 k-points): 12 s on 4 vCPUs (AMD EPYC).", "r²SCAN single point (28 atoms, 160 k-points): 7 s on 16 vCPUs (AMD EPYC).", "r²SCAN single point with band energies (28 atoms, 48 k-points, bands at 63 k-points): 6 s on 16 vCPUs (AMD EPYC).", "r²SCAN single point with band energies (28 atoms, 48 k-points, bands at 8 k-points): 12 s on 4 vCPUs (AMD EPYC).", "r²SCAN+SOC single point with band energies, 2 runs (28 atoms, 48 k-points): 13 s (bands at 36 k-points) and 15 s (bands at 49 k-points) on 16 vCPUs (AMD EPYC).", "BoltzTraP2, band interpolation and Boltzmann transport (28 atoms, 8 bands, 45 irreducible k-points): 3 s on 4 vCPUs (AMD EPYC).", "BoltzTraP2, band interpolation and search for valleys (28 atoms, 8 bands, 45 irreducible k-points): 1 s on 4 vCPUs (AMD EPYC).", "Together these used 13 vCPU-minutes."]}}